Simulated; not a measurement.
{"formula": "YAu2Sb", "space_group": "R3m", "property": "orbital make-up of the electronic states", "method": {"name": "r²SCAN, with Löwdin's projections of the states", "program": "our DFT code", "known_error": "In our tests on 61 crystals, our DFT code and VASP agreed within 0.05 eV on a centre and 1 point on a share nine times in ten, but another choice of orbitals often changes a share by 10 to 60% of itself, and typically moves a centre by 0.1 eV, or by 0.3 for an early metal's d and 0.7 for a metal's p."}, "notes": ["Our DFT code projects the states on free atoms' orbitals, made orthogonal by Löwdin's method, and our own script averages over energy, so counts and shares are approximate.", "A shell's centre is the mean energy of the middle 80% of its filled states, over all its element's atoms, and its marks are the means around their 10% and 90% points. Its count includes its share of the bonds, so a formally empty shell has one too.", "Energies are from the Fermi level, and states are counted down to −12 eV, or −17 for Y 4d, Sb 5s and Sb 5p. A shell may have gaps between its marks, so its centre is a mean and needn't be a level. Weight in a distant band can pull a mark far out, and the centre too.", "Densities of states are of both spins, and are converged to about 5%, except beside narrow peaks and in dips. Those at the Fermi level are averaged over about 0.1 eV, so beside a steep edge they take in its tail.", "The rest of the states lies in shells that aren't named, such as most elements' outer s, or in no orbital, as between the atoms. Most metals' empty p shells aren't projected on, so their neighbours' counts and shares take in part of that weight.", "The d shell of Y is wide enough to take in part of the neighbours' states, so its weight in the filled states and at the Fermi level can be too high.", "These states are calculated without spin–orbit coupling, which would split Au 5d and Sb 5p."], "structure": {"cell": {"a": 4.647, "c": 15.519}, "sites": [["Y", "3a", 0, 0, 0], ["Au", "3a", 0, 0, 0.2287], ["Au", "3a", 0, 0, 0.4093], ["Sb", "3a", 0, 0, 0.8023]], "relaxed_in": "r²SCAN", "starting_structure": "a calculated one from the Alexandria database"}, "values": {"filled_shells": {"Y 4d": {"electrons_per_atom": 2.1, "centre_eV": -2.95, "lower_mark_eV": -6.9, "upper_mark_eV": -0.5}, "Au 5d": {"electrons_per_atom": 9.7, "centre_eV": -4.7, "lower_mark_eV": -5.8, "upper_mark_eV": -3.2}, "Sb 5s": {"electrons_per_atom": 1.7, "centre_eV": -9.63, "lower_mark_eV": -10.7, "upper_mark_eV": -3.5}, "Sb 5p": {"electrons_per_atom": 3.8, "centre_eV": -3.2, "lower_mark_eV": -6.3, "upper_mark_eV": -0.8}}, "states_at_the_fermi_level_per_eV_per_atom": 0.2, "mean_states_per_eV_per_atom_in_ranges_from_the_fermi_level": {"−1.5 to 0 eV": 0.42, "−0.3 to 0 eV": 0.24, "0 to 0.3 eV": 0.12, "0 to 1.5 eV": 0.32}, "shares_at_the_fermi_level_percent": {"Y 4d": 40, "Sb 5p": 24, "Au 5d": 10, "Sb 5s": 2, "the rest": 23}, "states_at_the_fermi_level_per_eV_per_atom_of_its_element": {"Y 4d": 0.32, "Au 5d": 0.041, "Sb 5s": 0.016, "Sb 5p": 0.19}}, "ground_state": {"method": "r²SCAN", "program": "our DFT code", "energy_above_hull_meV_per_atom": 98, "magnetic_order": "none"}, "notes_on_the_results": {"notes": ["Within 1.5 eV of the Fermi level the density of states, per eV and atom and averaged over about 0.1 eV, is highest (0.61) at +1.45 eV. Within 1.5 eV of the Fermi level it is lowest (0.10) at +0.20 eV."]}, "run_times": {"this_property": ["Our DFT code, r²SCAN single point with density of states (4 atoms, 9×9×9 k-mesh, 17×17×17 k-mesh for the density of states): 63 s on 4 vCPUs (Intel Xeon)."]}}